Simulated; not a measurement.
{"formula": "Na3ErV2O8", "space_group": "P2_1/c", "property": "orbital make-up of the electronic states", "method": {"name": "r²SCAN, with Löwdin's projections of the states", "program": "our DFT code", "known_error": "In our tests on 61 crystals, our DFT code and VASP agreed within 0.05 eV on a centre and 1 point on a share nine times in ten, but another choice of orbitals often changes a share by 10 to 60% of itself, and typically moves a centre by 0.1 eV, or by 0.3 for an early metal's d and 0.7 for a metal's p."}, "notes": ["Our DFT code projects the states on free atoms' orbitals, made orthogonal by Löwdin's method, and our own script averages over energy, so counts and shares are approximate.", "A shell's centre is the mean energy of the middle 80% of its filled states, over all its element's atoms, and its marks are the means around their 10% and 90% points. Its count includes its share of the bonds, so a formally empty shell has one too.", "What a shell has below the lowest energy that is counted, as in the 2s bands of N, O and F, is left out, so its count can be short.", "Energies are from the valence-band top, and states are counted down to −12 eV. A shell may have gaps between its marks, so its centre is a mean and needn't be a level. Weight in a distant band can pull a mark far out, and the centre too.", "The shares of the highest filled and the lowest empty state are means over any states that are degenerate with them. Those within 0.3 eV can differ, since a flatter band nearby can outweigh that state.", "The rest of the states lies in shells that aren't named, such as most elements' outer s, or in no orbital, as between the atoms. Most metals' empty p shells aren't projected on, so their neighbours' counts and shares take in part of that weight.", "The d shell of Er is wide enough to take in part of the neighbours' states, so its weight in the filled states can be too high.", "The remaining notes are on the crystal's structure and ground state.", "Er is calculated as trivalent, with its 4f electrons held in the core, so their moment and levels are left out. Its PAW file is pslibrary's, regenerated with an added f projector that was set by agreement with VASP.", "The gap in r²SCAN is usually too narrow, but the 4f levels that are left out, above all Pr's and Tb's, can really lie inside a wide gap, and make the real one narrower still."], "structure": {"cell": {"a": 5.466, "b": 9.702, "c": 8.77, "beta": 125.48}, "sites": [["Na", "2a", 0, 0, 0], ["Na", "4e", 0.3013, 0.1416, 0.793], ["Er", "2d", 0.5, 0, 0.5], ["V", "4e", 0.2063, 0.6824, 0.2227], ["O", "4e", 0.1373, 0.1309, 0.4705], ["O", "4e", 0.1957, 0.6418, 0.758], ["O", "4e", 0.2658, 0.5986, 0.4064], ["O", "4e", 0.4897, 0.6379, 0.199]], "relaxed_in": "r²SCAN", "starting_structure": "a calculated one from the Materials Project"}, "values": {"filled_shells": {"Er 5d": {"electrons_per_atom": 1.2, "centre_eV": -2.48, "lower_mark_eV": -3.2, "upper_mark_eV": -0.8}, "V 3d": {"electrons_per_atom": 3.0, "centre_eV": -2.78, "lower_mark_eV": -3.3, "upper_mark_eV": -1.9}, "O 2p": {"electrons_per_atom": 4.9, "centre_eV": -1.67, "lower_mark_eV": -3.1, "upper_mark_eV": -0.3}}, "shares_within_0.3_eV_of_the_valence_band_top_percent": {"O 2p": 97, "V 3d": 1, "Er 5d": 1, "the rest": 1}, "shares_within_0.3_eV_of_the_conduction_band_bottom_percent": {"V 3d": 68, "O 2p": 22, "Er 5d": 6, "the rest": 4}, "shares_of_the_highest_filled_state_percent": {"O 2p": 98, "V 3d": 1, "the rest": 1}, "shares_of_the_lowest_empty_state_percent": {"V 3d": 69, "O 2p": 17, "Er 5d": 11, "the rest": 3}}, "ground_state": {"method": "r²SCAN", "program": "our DFT code", "energy_above_hull_meV_per_atom": 0, "magnetic_order_without_4f_moments": "none"}, "run_times": {"this_property": ["Our DFT code, r²SCAN single point with density of states (28 atoms, 60 k-points, 480-point k-mesh for the density of states): 49 s on 16 vCPUs (AMD EPYC)."]}}